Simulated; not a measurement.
{"formula": "Rb4CrBr6", "space_group": "P4/mnc", "property": "orbital make-up of the electronic states", "method": {"name": "r²SCAN+U+rVV10 (U = 1 eV on Cr), with Löwdin's projections of the states", "program": "our DFT code", "known_error": "In our tests on eleven compounds of Cr to Ni, VASP's U, which acts on other orbitals than our DFT code's, gave the d states 1 to 9 points more of the valence edge, in one made the lowest empty state another band's, and moved the d states' centre up by up to 0.4 eV and the anion's p down by up to 0.6 in the five where those were compared, while another choice of orbitals often changes a share by 10 to 60% of itself."}, "notes": ["Our DFT code projects the states on free atoms' orbitals, made orthogonal by Löwdin's method, and our own script averages over energy, so counts and shares are approximate.", "A shell's centre is the mean energy of the middle 80% of its filled states, over all its element's atoms, and its marks are the means around their 10% and 90% points. Its count includes its share of the bonds, so a formally empty shell has one too.", "Energies are from the valence-band top, and states are counted down to −17 eV. A shell may have gaps between its marks, so its centre is a mean and needn't be a level. Weight in a distant band can pull a mark far out, and the centre too.", "The U lowers the filled states of the shell that it acts on and raises the empty ones, so these figures depend on its size.", "The shares of the highest filled and the lowest empty state are means over any states that are degenerate with them. Those within 0.3 eV can differ, since a flatter band nearby can outweigh that state.", "The rest of the states lies in shells that aren't named, such as most elements' outer s, or in no orbital, as between the atoms. Most metals' empty p shells aren't projected on, so their neighbours' counts and shares take in part of that weight.", "These states are calculated without spin–orbit coupling, which would split Br 4p and Rb 4p.", "The remaining notes are on the crystal's structure and ground state.", "In our tests on five chlorides and bromides, the gap in r²SCAN with a U was up to 1.5 eV too narrow.", "r²SCAN+U+rVV10 can choose the wrong magnetic order, or give one to a crystal that really has none."], "caution": "The crystal's structure or ground state is in some doubt; see the notes after the results.", "values": {"filled_shells": {"Rb 4p": {"electrons_per_atom": 6.0, "centre_eV": -10.63, "lower_mark_eV": -10.8, "upper_mark_eV": -10.5}, "Cr 3d": {"electrons_per_atom": 4.6, "centre_eV": -1.81, "lower_mark_eV": -3.4, "upper_mark_eV": -0.3}, "Br 4p": {"electrons_per_atom": 5.7, "centre_eV": -2.54, "lower_mark_eV": -3.5, "upper_mark_eV": -1.8}}, "shares_within_0.3_eV_of_the_valence_band_top_percent": {"Cr 3d": 62, "Br 4p": 35, "the rest": 3}, "shares_within_0.3_eV_of_the_conduction_band_bottom_percent": {"Cr 3d": 67, "Br 4p": 25, "the rest": 7}, "shares_of_the_highest_filled_state_percent": {"Cr 3d": 60, "Br 4p": 37, "the rest": 3}, "shares_of_the_lowest_empty_state_percent": {"Cr 3d": 72, "Br 4p": 21, "the rest": 6}, "other_spins_edge_below_the_valence_band_top_eV": 1.71, "other_spins_edge_above_the_conduction_band_bottom_eV": 2.01, "top_and_bottom_have_opposite_spins": false}, "structure": {"cell": {"a": 8.961, "c": 9.294}, "sites": [["Rb", "8g", 0.1527, 0.6527, 0.25], ["Cr", "2a", 0, 0, 0], ["Br", "4e", 0, 0, 0.2728], ["Br", "8h", 0.1151, 0.2982, 0]], "relaxed_in": "r²SCAN+U+rVV10 (U = 1 eV on Cr)", "starting_structure": "a calculated one from the Alexandria database"}, "ground_state": {"method": "r²SCAN+U+rVV10", "program": "our DFT code", "energy_above_hull_meV_per_atom": 17, "magnetic_order": "ferromagnetic", "kind_of_order_is_decided_in_this_method": false}, "notes_on_the_results": {"notes": ["The highest energy at which Rb 4p holds most of the states is −10.43 eV, and the next band begins 5.90 eV above that.", "The remaining notes are on the crystal's structure and ground state.", "The magnetic order is undecided, since the lowest states are too close to rank with confidence. The spins lie 7.9 Å or more apart and hardly couple, so they would be paramagnetic at all but the lowest temperatures.", "The gap depends on the order: in r²SCAN+U+rVV10 and on the same k-points, another state, with opposed spins and no net moment, has a gap that is 0.09 eV wider.", "The electrons with a U may settle in several states, and this is the lowest that a search found in this cell."]}, "run_times": {"this_property": ["Our DFT code, r²SCAN+U+rVV10 single point with density of states (22 atoms, 3×3×3 k-mesh, 294-point k-mesh for the density of states, spin-polarised): 76 s on 16 vCPUs (Intel Xeon)."]}}